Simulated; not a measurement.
{"formula": "CuRu2O6", "space_group": "C2", "property": "Bader charges", "method": {"name": "r²SCAN+U (U = 3 eV on Cu), with Bader's analysis of the density", "program": "our DFT code", "known_error": "In our tests on over 100 crystals, our DFT code's and VASP's mean charges of an element differed by 0.01 e in the median, and by about 0.3 e at most, in perchlorates, where our DFT code's match a calculation with all the electrons."}, "notes": ["A Bader charge is not an oxidation state: in a salt it's usually smaller, and in an alloy it also counts how the atoms share the space.", "Our own script averages the atoms' charges, and gives any maximum of the density on a bond between two like atoms of a non-metal or metalloid to those atoms.", "Electrons between the atoms, as in an electride, count as an atom's unless the density has a maximum there.", "The remaining notes are on the crystal's structure and ground state.", "r²SCAN+U can choose the wrong magnetic order, or give one to a crystal that really has none.", "With a U, an order of the d orbitals can distort a crystal far more than it really does."], "caution": "The crystal's structure or ground state is in some doubt; see the notes after the results.", "structure": {"cell": {"a": 14.733, "b": 8.524, "c": 4.336, "beta": 90.57}, "sites": [["Cu", "2a", 0, 0, 0], ["Cu", "4c", 0.1659, 0.5042, 0.5009], ["Ru", "2a", 0, 0.6538, 0], ["Ru", "2b", 0, 0.3219, 0.5], ["Ru", "4c", 0.16, 0.8447, 0.5026], ["Ru", "4c", 0.1718, 0.1794, 0.9944], ["O", "4c", 0.0513, 0.4952, 0.7523], ["O", "4c", 0.0553, 0.8244, 0.7513], ["O", "4c", 0.0599, 0.1725, 0.7504], ["O", "4c", 0.1078, 0.3261, 0.2481], ["O", "4c", 0.1106, 0.6692, 0.2565], ["O", "4c", 0.1119, 0.0062, 0.2346], ["O", "4c", 0.2164, 0.0111, 0.7393], ["O", "4c", 0.2223, 0.6881, 0.7539], ["O", "4c", 0.2258, 0.3432, 0.7434]], "relaxed_in": "r²SCAN+U (U = 3 eV on Cu)", "starting_structure": "a calculated one from the Alexandria database"}, "values": {"mean_charges_e": {"Cu": 1.31, "Ru": 2.11, "O": -0.92}, "mean_basin_volumes_Å3": {"Cu": 8.0, "Ru": 9.9, "O": 10.5}}, "ground_state": {"method": "r²SCAN+U", "program": "our DFT code", "energy_above_hull_meV_per_atom": 23, "magnetic_order": "ferrimagnetic", "kind_of_order_is_decided_in_this_method": false}, "notes_on_the_results": {"notes": ["The remaining notes are on the crystal's structure and ground state.", "The crystal's relaxation began in space group P321 with 27 atoms in the primitive cell, and didn't keep that symmetry.", "Another structure of this formula, one built by analogy with a form of MgRu₂O₆, in space group P4_2/mnm, lies 17 meV per atom below the crystal.", "The magnetic order is undecided, since the lowest states are too close to rank with confidence.", "The crystal comes out as a metal with its U, which suits insulators: a U favours moments, and an order of charges or orbitals that would open a gap can be missed.", "The ground state leaves out spin–orbit coupling, which is strong on Ru, and can change or remove the moments, and with them the order and any gap."]}, "run_times": {"this_property": ["Our DFT code, r²SCAN+U single point with Bader charges (27 atoms, 336 k-points, spin-polarised): 4.4 min on 16 vCPUs (AMD EPYC)."]}}